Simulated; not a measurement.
{"formula": "Rb2LiRhH6", "space_group": "P-3m1", "property": "refractive index and optical absorption", "method": {"name": "r²SCAN by independent particles, moved to HSE06's gap, without excitons, local fields, phonons or spin–orbit coupling", "program": "dft", "known_error": "In our tests on 54 crystals with direct gaps over 1.2 eV, it missed the refractive index measured below the gap by 3% on average, while Abbe numbers were about a quarter too high, and absorption near the edge was often only half the measured."}, "notes": ["If this gap lies between the filled and the empty d levels of Rh, excitations within that shell can absorb light far below it.", "The onsets share the error of HSE06's gap. In our tests on 13 compounds of Ru, Rh or Os without moments, to which it gave under 2.3 eV, HSE06's gap was always wider than the measured one, by 0.35 eV on average.", "The remaining notes are on the crystal's structure and ground state.", "The gap in r²SCAN is typically 20 to 30% too narrow, by our tests."], "caution": "Some of these results are doubtful; see the notes after them.", "values": {"refractive_index_at_long_wavelengths": 1.76, "electronic_permittivity": 3.11, "refractive_index_at_589_nm": 1.81, "refractive_index_at_589_nm_by_polarisation": {"across c": 1.79, "along c": 1.85}, "birefringence_at_long_wavelengths": 0.05, "birefringence_at_589_nm": 0.06, "abbe_number": 25, "onset_of_direct_absorption_at_1_per_μm_eV": 4.83, "onset_above_band_gap_eV": 0.15, "onset_of_direct_absorption_at_10_per_μm_eV": 5.43, "direct_absorption_at_589_nm_per_μm": 0, "efficiency_of_an_ideal_solar_cell_0.5_μm_thick_by_direct_absorption_percent": 0.0}, "structure": {"cell": {"a": 5.965, "c": 4.9}, "sites": [["Rb", "2d", "1/3", "2/3", 0.2599], ["Li", "1a", 0, 0, 0], ["Rh", "1b", 0, 0, 0.5], ["H", "6i", 0.1315, 0.8685, 0.6986]], "relaxed_in": "r²SCAN", "starting_structure": "a calculated one, made by putting other elements into a structure from the Materials Project or the Crystallography Open Database and relaxing it with the learned potential PET-OMat"}, "ground_state": {"method": "r²SCAN", "program": "dft", "energy_above_hull_meV_per_atom": 0, "magnetic_order": "none"}, "notes_on_the_results": {"notes": ["Every transition is moved up by 1.01 eV, which makes the least direct gap 4.68 eV, as in HSE06. That is also its band gap.", "The transition across r²SCAN's least direct gap, at L, is forbidden or nearly so: its Kane energy 2|p|²/m is under 0.01 eV. The first transition at that point whose mean Kane energy is 1 eV or more lies 0.75 eV higher.", "Some polarisation reaches 1 per μm at 4.79 eV, and at 5.06 eV all of them do, a spread of 0.26 eV. By axis, it is first reached at 5.06 eV across c and 4.79 eV along c.", "Up to 12 eV, the mean ε₂, smoothed by 0.1 eV, has peaks of 6.1 at 6.2 eV, 3.4 at 7.0 eV, 2.9 at 8.0 eV and 2.2 at 11.6 eV.", "Spin–orbit coupling, which is left out, narrows the band gap by 0.09 eV, and may move the onsets by as much."]}, "run_times": {"this_property": ["HSE06 single point (10 atoms, 48 k-points): 7 s on 16 vCPUs (AMD EPYC).", "r²SCAN single point with independent-particle optics (10 atoms, 150 k-points, 60 bands, k·p interpolation between the k-points): 14 s on 4 vCPUs (AMD EPYC).", "r²SCAN single point with independent-particle optics (10 atoms, 150 k-points, 1 k-point for the optics, 24 empty bands): 5 s on 4 vCPUs (AMD EPYC).", "Together these used 3.1 vCPU-minutes."]}}